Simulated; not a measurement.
{"formula": "Sr3PbH2", "space_group": "Cmcm", "property": "relaxed structure and formation energy", "method": {"name": "r²SCAN+rVV10", "program": "dft"}, "notes": ["A learned potential took the relaxation's first steps, and DFT finished it. No distortion of lower symmetry was looked for, except any that an order of spins or orbitals brings, so the crystal may be unstable against one.", "The values with spin–orbit coupling rest on a further run, with no atom moved. All the others leave it out.", "The hull is built from a list of measured and predicted phases of these elements, in the same method. Most of those were relaxed by a learned potential and then loosely by DFT, which in a few left the potential's cell as it was.", "Without spin–orbit coupling, which lowers free atoms of Tl, Pb, Bi and Po, the cohesive energy is too high.", "The formation energy leaves out zero-point energy, which matters with so much hydrogen.", "A label such as Sr1 counts that element's sites, in the structure's order.", "The formation energy is relative to fcc Sr (ferromagnetic in r²SCAN+rVV10, unlike the real metal; the moments lower that metal by about 8 meV per Sr atom), fcc Pb and H₂ molecules.", "Our list of phases has no other structure of this formula, so none was compared.", "Its two gaps alone don't show whether spin–orbit coupling has inverted the bands.", "Without spin–orbit coupling, the gap in r²SCAN+rVV10 of a compound of Pb, Bi or Po can be far wider than the real one, as it is in PbTe and Bi₂Te₃.", "With spin–orbit coupling a gap in r²SCAN+rVV10 is usually too narrow, unless the bands are inverted, so it needn't be nearer the real one than the gap without."], "caution": "Some of these results are doubtful; see the notes after them.", "values": {"formation_energy_eV_per_atom": -0.702, "energy_above_hull_meV_per_atom": 0, "cohesive_energy_eV_per_atom": 2.97, "band_gap_eV": 0.38, "gap_is_direct": true, "least_direct_gap_eV": 0.38, "density_g_per_cm3": 4.84, "volume_Å3_per_atom": 27.02, "magnetic_order": "none", "formation_energy_with_spin_orbit_eV_per_atom": -0.708, "band_gap_with_spin_orbit_eV": 0.18, "least_direct_gap_with_spin_orbit_eV": 0.18, "dimensions_of_bonding": 3, "is_polar": false, "nearest_neighbours_Å": {"Sr–H": 2.41, "Sr–Pb": 3.52}, "neighbours": {"Sr1": "4 H at 2.42 Å and 2 Pb at 3.66 Å (Pb–Sr–Pb 99°) [SrH₄, all to one side, with angles of 70, 74 and 112°]", "Sr2": "2 H at 2.41 Å (70° apart), 4 Pb (2 at 3.52, 1 at 3.68 and 1 at 4.26 Å) and 7 Sr at 3.84 to 3.97 Å", "Pb": "10 Sr (8 at 3.52 to 3.68 and 2 at 4.26 Å) [2 more Sr at 4.87 Å]", "H": "4 Sr (2 at 2.41 and 2 at 2.42 Å) [HSr₄ tetrahedron]"}, "lowest_mixture_of_other_formulas": [{"formula": "SrH2", "space_group": "Pnma", "share_of_atoms": 0.5, "formation_energy_eV_per_atom": -0.687, "structure_is_from": "the Materials Project"}, {"formula": "Sr2Pb", "space_group": "Pnma", "share_of_atoms": 0.5, "formation_energy_eV_per_atom": -0.717, "structure_is_from": "the Materials Project"}], "energy_above_that_mixture_meV_per_atom": 0}, "structure": {"cell": {"a": 9.504, "b": 12.29, "c": 5.551}, "sites": [["Sr", "4c", 0, 0.1097, 0.25], ["Sr", "8g", 0.2018, 0.3866, 0.25], ["Pb", "4c", 0, 0.6961, 0.25], ["H", "8e", 0.1524, 0, 0]], "relaxed_in": "r²SCAN+rVV10", "before_relaxation": {"source": "a calculated one, made by putting other elements into a structure from the Materials Project or the Crystallography Open Database and relaxing it with the learned potential PET-OMat", "space_group": "Cmcm", "cell": {"a": 9.601, "b": 12.338, "c": 5.634}, "sites": [["Sr", "4c", 0, 0.1084, 0.25], ["Sr", "8g", 0.2018, 0.386, 0.25], ["Pb", "4c", 0, 0.6976, 0.25], ["H", "8e", 0.1535, 0, 0]]}}, "notes_on_the_results": {"notes": ["With a gap as narrow as this crystal's, r²SCAN+rVV10 can put the wrong valley lowest, as it does in Ge.", "Through its 4 H, Sr1 shares edges with 4 Sr, and corners with 4 Sr (Sr–H–Sr 111°). Through its 2 H, Sr2 shares an edge with 1 Sr, and corners with 4 Sr (Sr–H–Sr 110 to 111°). That count leaves out Pb.", "The relaxed crystal is itself among the listed phases, one built by analogy with a form of Ca₃PbH₂.", "No moments survive from a start with parallel spins.", "The band gap is direct, at Γ."], "on_the_method": {"known_error": "On compounds with a large volume per atom in our tests, it missed measured formation enthalpies by 0.06 eV per atom and volumes by 1.7% on average. Its competing phases and elements may have used any of our builds. Put on one zero, their energies agreed within 0.13 meV per atom in nine of ten, but about one magnetic run in fifty ended in another state."}}, "run_times": {"relaxation_and_ground_state": ["r²SCAN+rVV10 single point, 5 runs (12 atoms): from 9 s (120 k-points) to 40 s (48 k-points, spin-polarised, light settings) on 4 vCPUs, summing to 1.9 min.", "r²SCAN+rVV10 relaxation (12 atoms, 54 k-points, 5 steps): 7 s on 16 vCPUs (AMD EPYC).", "r²SCAN+rVV10 single point with band energies (12 atoms, 80 k-points, bands at 86 k-points): 5 s on 16 vCPUs (AMD EPYC).", "r²SCAN+rVV10 single point with band energies (12 atoms, 80 k-points, bands at 4 k-points): 15 s on 4 vCPUs (Intel Xeon).", "r²SCAN+rVV10+SOC single point with band energies, 2 runs (12 atoms, 48 k-points): 10 s (bands at 12 k-points) and 10 s (with a search for the band edges over many further k-points) on 16 vCPUs (AMD EPYC).", "Together these used 17 vCPU-minutes."]}}